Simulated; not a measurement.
{"formula": "BaCa4Au5", "space_group": "P4/mmm", "property": "electric field gradients and quadrupole couplings", "method": {"name": "r²SCAN", "program": "dft", "known_error": "These runs use's own PAW data, which differ from the ground state's."}, "notes": ["The gradients are for atoms at rest. Vzz is the tensor's principal value of largest size. A coupling is the size of eQVzz/h, for the isotope's tabulated quadrupole moment Q (Stone, IAEA, INDC(NDS)-0833, 2021). A site's number counts its element's sites in the structure's order.", "Spin–orbit coupling is left out, which can move the gradients at and beside Au. In our tests it moved some heavy elements' by next to nothing, and Bi's in Bi₂Se₃ by over half."], "caution": "Some of these results are doubtful; see the notes after them.", "values": {"sites": {"Ba": {"Vzz_1e21_V_per_m2": -10.7, "asymmetry": 0.0, "isotope": "137Ba", "quadrupole_coupling_size_MHz": 60.9, "highest_NQR_line_MHz": 30.4}, "Ca1": {"Vzz_1e21_V_per_m2": 1.17, "asymmetry": 0.0, "isotope": "43Ca", "quadrupole_coupling_size_MHz": 1.15, "highest_NQR_line_MHz": 0.247}, "Ca2": {"Vzz_1e21_V_per_m2": 0.69, "asymmetry": 0.0, "isotope": "43Ca", "quadrupole_coupling_size_MHz": 0.686, "highest_NQR_line_MHz": 0.147}, "Au1": {"Vzz_1e21_V_per_m2": -0.92, "asymmetry": 0.0, "Vzz_axis": "along c (towards a neighbouring Au)", "isotope": "197Au", "quadrupole_coupling_size_MHz": 12.2, "highest_NQR_line_MHz": 6.08}, "Au2": {"Vzz_1e21_V_per_m2": -1.48, "asymmetry": 0.0, "Vzz_axis": "along c (towards a neighbouring Au)", "isotope": "197Au", "quadrupole_coupling_size_MHz": 19.6, "highest_NQR_line_MHz": 9.82}, "Au3": {"Vzz_1e21_V_per_m2": -1.33, "asymmetry": 0.0, "Vzz_axis": "along c (towards a neighbouring Au)", "isotope": "197Au", "quadrupole_coupling_size_MHz": 17.6, "highest_NQR_line_MHz": 8.78}}}, "structure": {"cell": {"a": 3.696, "c": 18.242}, "sites": [["Ba", "1a", 0, 0, 0], ["Ca", "2g", 0, 0, 0.2119], ["Ca", "2g", 0, 0, 0.4042], ["Au", "1d", 0.5, 0.5, 0.5], ["Au", "2h", 0.5, 0.5, 0.1219], ["Au", "2h", 0.5, 0.5, 0.3072]], "relaxed_in": "r²SCAN", "starting_structure": "a calculated one from the Alexandria database"}, "ground_state": {"method": "r²SCAN", "program": "dft", "energy_above_hull_meV_per_atom": 48, "magnetic_order": "none"}, "notes_on_the_results": {"notes": ["At Au1, a coarser mesh of k-points changes the gradient by 5%.", "At Au2, a coarser mesh of k-points changes the gradient by 14%.", "By Löwdin's projections in the DFT code, Au1's d orbitals hold 9.71 electrons, and dxy + dx²−y² − (dxz + dyz)/2 − dz² is 0.00, with z along the axis of Vzz; Au2's d orbitals hold 9.71 electrons, and dxy + dx²−y² − (dxz + dyz)/2 − dz² is +0.01, with z along the axis of Vzz; Au3's d orbitals hold 9.71 electrons, and dxy + dx²−y² − (dxz + dyz)/2 − dz² is 0.00, with z along the axis of Vzz. These counts move charge from anions to cations, so they compare only between sites with like neighbours, and to about 0.03 electron. A positive imbalance makes Vzz more positive, but uneven p orbitals, which aren't counted, often outweigh it.", "The gradient at Au1, Au2 and Au3 is less sure than the known error says. Those of linear gold(I) were 11 to 38% too small, and those of square-planar gold(III) up to 1.9 mm/s off, most of all where the measured one is near zero.", "At Ba, Ca1 and Ca2, a coarser mesh of k-points may change the gradient by up to a quarter, or by 0.04 × 10²¹ V/m² where it is small."]}, "run_times": {"this_property": ["r²SCAN single point with electric field gradients (10 atoms, 1,536 k-points): 2.3 min on 4 vCPUs (Intel Xeon).", "r²SCAN single point with electric field gradients on a coarser k-mesh as a check (10 atoms, 864 k-points): 54 s on 4 vCPUs (Intel Xeon).", "r²SCAN single point (10 atoms, 507 k-points): 28 s on 4 vCPUs (AMD EPYC).", "Together these used 15 vCPU-minutes."]}}